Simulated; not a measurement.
{"formula": "Mn6GaGe", "space_group": "P-6m2", "property": "magnetic ground state among collinear orders", "method": {"name": "r²SCAN", "program": "dft", "known_error": "On metals of V to Ni other than oxides and halides in our tests, it told rightly whether a magnet has a net moment or is an antiferromagnet in 82 of 96, made strong magnets' net moments 14% too large on average, and gave moments to 13 of 22 that have no magnetic order. Its competing phases and elements may have used one too. Put on one zero, their energies agreed within 0.13 meV per atom in nine of ten, but about one magnetic run in fifty ended in another state."}, "notes": ["The moments are spins alone, and a site's is that within a sphere whose radius is about 0.4 of its atom's shortest bond.", "A label such as Mn1 counts that element's sites, in the structure's order.", "Moments that are too large can reverse the polarisation's sign, as they do in iron.", "In our tests r²SCAN made most magnetic metals' net moments too large, a few by over half. A weak moment can be several times too large, and even a large one may not be real.", "r²SCAN's large moments on Mn made several metals' volumes over 5% too large in our tests."], "caution": "Some of these results are doubtful; see the notes after them.", "values": {"magnetic_order": "ferrimagnetic", "kind_of_order_is_decided_in_this_method": true, "net_moment_μB_per_formula_unit": 5.78, "magnetisation_T": 0.61, "site_moments_μB": {"Mn1": [3.3, -3.69], "Mn2": [3.32, -3.66], "Ga": -0.07, "Ge": -0.07}, "spin_polarisation_at_fermi_level_percent": -32, "list_of_orders": [{"order": "the ground state's order (spins opposed in 2/3 of the Mn1–Mn1 pairs at 2.69 Å, 2/3 of the Mn2–Mn2 pairs at 2.70 Å, 2/3 of the Mn1–Mn2 pairs at 2.72 Å and none at 3.83 Å)", "energy_meV_per_magnetic_atom": -71}, {"order": "spins opposed in none of the Mn1–Mn1 pairs at 2.69 Å, none of the Mn2–Mn2 pairs at 2.70 Å, 2/3 of the Mn1–Mn2 pairs at 2.72 Å and 2/3 at 3.83 Å", "energy_meV_per_magnetic_atom": -52}, {"order": "spins opposed in none of the Mn1–Mn1 pairs at 2.69 Å, 2/3 of the Mn2–Mn2 pairs at 2.70 Å, 1/3 of the Mn1–Mn2 pairs at 2.72 Å and 1/3 at 3.83 Å", "energy_meV_per_magnetic_atom": -43}, {"order": "parallel spins", "energy_meV_per_magnetic_atom": 0}]}, "structure": {"cell": {"a": 5.385, "c": 4.401}, "sites": [["Mn", "3j", 0.5006, 0.4994, 0], ["Mn", "3k", 0.8337, 0.1663, 0.5], ["Ga", "1a", 0, 0, 0], ["Ge", "1d", "1/3", "2/3", 0.5]], "relaxed_in": "r²SCAN", "starting_structure": "a calculated one from the Materials Project"}, "ground_state": {"method": "r²SCAN", "program": "dft", "energy_above_hull_meV_per_atom": 31}, "notes_on_the_results": {"notes": ["By their coarse meshes of k-points, the list's energies can be several meV off.", "The polarisation is averaged over about 0.1 eV, and is negative since it favours the minority spin.", "Spins are opposed in 2/3 of the Mn1–Mn1 pairs at 2.68 Å and in 2/3 of the Mn2–Mn2 pairs at 2.69 Å.", "This is the lowest state found from 16 collinear starts. The list's distances and energies, per Mn, are from rougher runs with fewer k-points, on the structure relaxed from parallel spins. With the two compared states relaxed and with the full k-points, this state lies 86 meV per Mn below parallel spins. The list leaves out further states, from −40 up.", "By our own fit to the orders' energies, the couplings compete. So a non-collinear order, which this search leaves out, is likely to be lower.", "In its magnetic order, a distortion strains the crystal by up to 0.5% and shifts atoms by up to 0.09 Å, which is averaged out in the structure that is given."]}}